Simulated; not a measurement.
{"formula": "ZnGa2O4", "space_group": "Fd-3m", "property": "the gap and the moments in a hybrid functional", "method": {"name": "a hybrid functional, starting from the crystal as relaxed in r²SCAN", "program": "dft", "settings": {"hybrid": "r2SCANh"}, "run_in": "r²SCANh", "as_run": ["The DFT code calculated the crystal as relaxed in r²SCAN, with no atom moved, in r²SCANh, which has 10% exact exchange at every range, with the rest of exchange and correlation from r²SCAN."], "in_general": "Bands and any moments are made self-consistent in the hybrid from the ground state's magnetic order, with atoms held and without spin–orbit coupling. The less a crystal screens, the more exact exchange it needs. In our tests against 125 nonmagnetic solids' measured gaps, HSE06 was mostly nearer where PBE0 gave under 5 eV, which averaged 0.5 too wide. PBE0 was nearer above. Beyond 6.5 eV both fell short. The DFT code gives the levels and the moments, and our own scripts find the band edges among them."}, "notes": ["The DFT code calculated the crystal as relaxed in r²SCAN, with no atom moved, in r²SCANh, which has 10% exact exchange at every range, with the rest of exchange and correlation from r²SCAN."], "structure": {"origin_choice": 2, "cell": {"a": 8.328}, "sites": [["Zn", "8a", 0.125, 0.125, 0.125], ["Ga", "16d", 0.5, 0.5, 0.5], ["O", "32e", 0.2616, 0.2616, 0.2616]], "relaxed_in": "r²SCAN", "starting_structure": "a calculated one from the Materials Project"}, "values": {"band_gap_by_r²SCANh_in_eV": 4.15}, "notes_on_the_results": {"notes": ["Band gap (r²SCANh): 4.15 eV, indirect, from a point near k = (0.56, 0.56, 0) to Γ. The least direct gap is 4.34 eV, at Γ. r²SCAN's own gap is 3.24 eV, and its least direct gap is 3.42 eV. Here k is in the reciprocal axes of the conventional cell."]}, "run_times": {"this_calculation": ["r²SCANh single point with band energies (14 atoms, 4×4×4 k-mesh, bands at 1 k-point): 60 s on 16 vCPUs (Intel Xeon)."]}}